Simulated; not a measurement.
{"formula": "Li2AgReCl8", "space_group": "P2/m", "property": "refractive index and optical absorption", "method": {"name": "r²SCAN+rVV10 by independent particles, moved to HSE06's gap, without excitons, local fields, phonons or spin–orbit coupling", "program": "dft", "known_error": "Our tests don't cover a spectrum that fails its checks."}, "notes": ["The remaining notes are on the crystal's structure and ground state.", "The ground state's two gaps alone don't show whether spin–orbit coupling has inverted the bands.", "Without a U, the gap in r²SCAN+rVV10 of a compound with moments on an open d shell can be several times too narrow.", "The magnetic orders were compared without spin–orbit coupling, which is strong on Re, and can change which is lowest.", "r²SCAN+rVV10 can choose the wrong magnetic order, or give one to a crystal that really has none."], "caution": "Some of these results are doubtful; see the notes after them.", "structure": {"cell": {"a": 5.663, "b": 7.732, "c": 5.968, "beta": 94.55}, "sites": [["Li", "2i", 0, 0.2432, 0], ["Ag", "1g", 0.5, 0, 0.5], ["Re", "1h", 0.5, 0.5, 0.5], ["Cl", "2m", 0.2167, 0, 0.1778], ["Cl", "2n", 0.2345, 0.5, 0.1751], ["Cl", "4o", 0.2789, 0.2834, 0.6588]], "relaxed_in": "r²SCAN+rVV10", "starting_structure": "a calculated one from the Alexandria database"}, "values": {"refractive_index_at_589_nm": null, "onset_of_direct_absorption_at_1_per_μm_eV": null}, "ground_state": {"method": "r²SCAN+rVV10", "program": "dft", "energy_above_hull_meV_per_atom": 26, "magnetic_order": "antiferromagnetic"}, "notes_on_the_results": {"notes": ["The unshifted direct gap is under 0.15 eV. The dipoles grow as one over that gap, and a shift doesn't shrink them, so the absorption near the edge can be far too high. So none of the figures in these notes is given as a value.", "Optical spectrum by independent particles, in the DFT code with r²SCAN+rVV10, without excitons, local fields, phonons or spin–orbit coupling. Every transition is moved up by 0.74 eV, which makes the least direct gap 0.87 eV, as in HSE06. The band gap in HSE06 is 0.83 eV, and without phonons nothing is absorbed between the two.", "The transition across r²SCAN+rVV10's least direct gap is weak: its Kane energy 2|p|²/m is 0.20 eV, as a mean over polarisations. No transition at that point up to 3.0 eV higher has a mean Kane energy of 1 eV.", "Averaged over polarisations, absorption reaches 1 per μm (10⁴ cm⁻¹) at 0.87 eV, which is 0.03 eV above the band gap of 0.83 eV, and 10 per μm at 1.03 eV. At 589 nm (2.10 eV) it is 17 per μm.", "Some polarisation reaches 1 per μm at 0.87 eV, and at 1.05 eV all of them do, a spread of 0.18 eV. The first polarisation lies along b and the last at 43° from c, 90° apart.", "Up to 8 eV, the mean ε₂, smoothed by 0.1 eV, has 5 peaks, of which the lowest in energy and the most prominent are 14 at 1.3 eV, 2.5 at 2.7 eV, 2.3 at 4.1 eV and 2.1 at 6.4 eV.", "With the ions held, the mean permittivity is 8.36 in the static limit, for a long-wave index of 2.89 and a birefringence of 1.254. At 589 nm the mean refractive index is 1.53 (1.77 at 43° from a, 0.86 along b and 2.13 at 39° from c), with a birefringence of 1.269. That photon's energy lies above the direct gap, so the index there is the real part of a complex one, and can change fast with the wavelength. The mean index rises by 0.7293 from 656 to 486 nm, for an Abbe number of 0.7, which doesn't count, since the crystal absorbs at or near those wavelengths.", "Sunlight (AM1.5G) offers 52.7 mA/cm² above the band gap of 0.83 eV, of which a film 500 nm thick on a mirror, with no reflection at its front, absorbs 52.0. With only the radiative loss of a perfect absorber with that gap, the film's efficiency would be 26.3%.", "The shift exceeds the gap that it corrects, so the strength of the absorption near the edge is uncertain. In a magnet one shift for all transitions is crude, and those within an ion's own shell, which colour many such crystals, are missing. If p, d or f levels of Re form a band edge, spin–orbit coupling mixes them, which can brighten a weak or forbidden transition, though not one that parity forbids, and can shrink the spread between polarisations.", "The remaining notes are on the crystal's structure and ground state.", "The crystal's strongest bonds, judged by their lengths, formed layers before its relaxation, and now form a three-dimensional network."]}, "run_times": {"this_property": ["HSE06 single point with band energies, 2 runs (24 atoms, 16 k-points, spin-polarised): 72 s (bands at 7 k-points) and 85 s (bands at 5 k-points) on 16 vCPUs (Intel Xeon).", "HSE06 single point with band energies (24 atoms, 16 k-points, bands at 7 k-points, spin-polarised): 85 s on 32 vCPUs (Intel Xeon).", "PBEsol+U single point, 6 runs (24 atoms, 6 k-points, spin-polarised): 7 to 26 s each on 4 vCPUs (Intel Xeon), summing to 1.7 min.", "PBEsol+U search for the lowest filling of the orbitals (24 atoms, 6 k-points, spin-polarised, light settings): 6 s on 4 vCPUs (Intel Xeon).", "r²SCAN+rVV10 single point with independent-particle optics (24 atoms, 180 k-points, 204 bands, k·p interpolation between the k-points, spin-polarised): 5.0 min on 16 vCPUs (Intel Xeon).", "r²SCAN+rVV10 single point with independent-particle optics (24 atoms, 180 k-points, 1 k-point for the optics, 40 empty bands, spin-polarised): 53 s on 16 vCPUs (AMD EPYC).", "Together these used 3.2 vCPU-hours."]}}